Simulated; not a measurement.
{"title": "On bare rutile SnO₂(110), one Sn atom takes 3 CH₃COO", "sort": "removal by an acid", "process": "A model of a step in thermal atomic layer etching. Materials and reagents are varied systematically, so this pair needn't be a known or workable etch.", "surface": "bare rutile SnO₂(110). The reacting atom is one of the top Sn atoms, chosen for its low coordination. It starts with 5 O as neighbours.", "notation": "Each energy is that of its equation's right side less the left, so it's negative where energy is released. What isn't in square brackets is a gas.", "series": [{"series": "On oxides, a metal atom takes 3 CH₃COO", "what_changes": "the surface", "here": "bare rutile SnO₂(110)"}, {"series": "On the (110) face of a rutile dioxide, a metal atom takes 3 CH₃COO", "what_changes": "the compound", "here": "SnO₂"}, {"series": "On bare rutile SnO₂(110), one Sn atom takes 3 of an anionic ligand", "what_changes": "the ligand", "here": "CH₃COO"}, {"series": "On bare rutile SnO₂(110), one Sn atom takes one CH₃COO after another", "what_changes": "their number", "here": 3}], "method": {"slab": "The slab was cut from the bulk crystal, with 4 trilayers, of which the lowest 2 are held. Its back is bare and relaxed. For this record DFT relaxed all but the 72 held atoms of the slab's 144 (Sn₄₈O₉₆), in a periodic cell of 11.71 by 11.71 Å at 70° (1.29 nm²) that is 32.5 Å high.", "dft": "Plane-wave PAW DFT in our DFT code, with a cutoff of 570 eV (around which the plane waves fade out), the Γ point alone, Gaussian smearing of 0.02 eV and a dipole correction. Each gas is one molecule in a box, at the same cutoff. Structures were converged on r²SCAN+rVV10's own forces, to 0.03 eV/Å unless a doubt says otherwise, by our optimiser, in which a learned potential only chooses the next point. Each energy is then a single point with a search for lower electronic states, magnetic ones included. The values in HSE06-D3(BJ), rev-vdW-DF2, RPBE and ωB97M-V are such single points on r²SCAN+rVV10's structures, and not those methods' own minima or saddles. RPBE has no dispersion term, so can put a state that dispersion binds, as it does a large adsorbed molecule, far too high.", "search": "Each changed surface was searched with the potential PET-MAD-S 1.6, learned from r²SCAN without spin, with D3(BJ) added, in 432 to 528 relaxations from random starts, short hot dynamics, ligands placed anew, hops of anions and hops of protons. Only forms in which every ligand is whole and bonded to the reacting atom, and no other metal atom has moved by over 1.6 Å, were counted. Those counts include a deeper search, from new starts and with more moves of anions, for the surface with 2 CH₃COO on its Sn atom and 2 H on its O atoms and the surface with 3 CH₃COO on its Sn atom and 3 H on its O atoms. More starts were then made from these states' forms and their relatives' (with other ligands, or more or fewer, on this slab or a like one), and most were first relaxed and ranked with a second learned potential. Such a start led DFT to the given form of [the surface with 2 CH₃COO on its Sn atom and 2 H on its O atoms] and [the surface with 3 CH₃COO on its Sn atom and 3 H on its O atoms]. This record's counts and times leave out that ranking, and the starts that weren't kept. Molecules' shapes and spins were searched with the learned potential OrbMol-v2. DFT relaxed the lowest one or few of each, and its own lowest is given. A lower form may exist."}, "known_errors": ["This sort missed our check against whether acetylacetone etches oxide powders continuously, a little or not at all, which tests only an order. Over 9 cases, the energy of an atom's whole removal from one flat face in r²SCAN+rVV10 put 7 of 20 like pairs (35%) in the measured order, where the mark was 75% and chance gives 50%. So these energies alone don't tell which oxides an acid etches. No other acid was tested. Split afterwards, 4 of 6 pairs of one valence were right, but only 3 of the other 14. The likely reason is that these energies lack the entropy of the gas that is used up, and so favour a metal that takes more ligands.", "A search with twice the effort and another seed led DFT to a form of one of the changed surfaces over 0.1 eV lower in 11 of 46 repeated cases (by up to 1.33 eV). Those repeats were made without any deeper search. On halides, slabs with 1.5 to 2.1 times the atoms changed 12 cases' energies by 0.076 eV on average (2.1% of their mean size), and by at most 0.22. VASP, on the same structures and where it found the same total moments, changed 26 cases' energies by 0.035 eV on average (1.3% of their mean size), and by at most 0.18. A finer k-mesh changed 24 cases' energies by 0.007 eV on average (0.2% of their mean size), and by at most 0.08.", "With two or more ligands on the atom, one search alone can miss a far lower form. ", "Molecules and crystals passed our check of the changes between like cases, against measured or tabulated enthalpies, which include the vibrations that these energies lack. r²SCAN+rVV10's mean errors, with their shares of the enthalpies' mean size, were 0.17 eV (5%) for 19 sublimations of halides, 0.10 eV (9%) for 13 gaseous dimers and adducts, 0.31 eV (33%) for 9 gas reactions that each exchange two to four F for Cl (half of it from InF₃ alone) and 0.33 eV (35%) for 4 reactions that form gaseous acetylacetonates. In the first two groups its values mostly lie above the enthalpies. On r²SCAN+rVV10's structures the four shares were 4, 8, 50 and 52% in HSE06-D3(BJ); 11, 10, 39 and 46% in rev-vdW-DF2; 43, 42, 41 and 53% in RPBE; 4, 5, 35 and 24% in ωB97M-V.", "Energies are electronic ones, extrapolated to no smearing, with no zero-point, thermal or entropy terms and no spin–orbit coupling. They hold for this slab and coverage, and the slab's size wasn't varied for this case.", "These are differences between minima. No barrier was calculated, nor any decomposition of the ligands, and each gas is the one written molecule, though some would condense or form larger ones."], "doubts": ["Binding on this face changes with the number of layers. On the bare slab, split water is bound about 0.1 eV (6%) more weakly than with five or six."], "values": [{"quantity": "energy to take up the last ligand from its acid", "definition": "[the surface with 2 CH₃COO on its Sn atom and 2 H on its O atoms] + CH₃COOH → [the surface with 3 CH₃COO on its Sn atom and 3 H on its O atoms]", "eV": {"r²SCAN+rVV10": -0.77, "HSE06-D3(BJ)": -0.53, "rev-vdW-DF2": -0.67, "RPBE": 0.01, "ωB97M-V": -0.68}, "agreement": "The 4 methods with dispersion agree on the sign, and span 0.24 eV, or 31% of r²SCAN+rVV10's value."}], "notes": ["In the search for the surface with 2 CH₃COO on its Sn atom and 2 H on its O atoms, the learned potential met a form 0.54 eV below the given one, in which a ligand was no longer bonded to the reacting atom, and which DFT didn't calculate. That form was passed over, so the state may be metastable.", "In the search for the surface with 3 CH₃COO on its Sn atom and 3 H on its O atoms, the learned potential met a form 1.08 eV below the given one, in which a ligand was no longer bonded to the reacting atom, and which DFT didn't calculate. That form was passed over, so the state may be metastable.", "With 3 CH₃COO, 1 proton lies under the surface, and no way there was calculated. So that state's energy isn't that of binding on top.", "With 3 CH₃COO, 1 of the surface's own O has changed site. That state's energy includes this, on which the methods can differ much."], "states": {"about": "All of these are r²SCAN+rVV10's, unless a key names another method. An atom's number is its place in the cell, and a bonded neighbour is any atom within about 1.3 times the sum of the covalent radii. A slab's gap and edges are those of the whole thin slab at its k-points, surface states and underside included, so they aren't the material's own. The dipole is the whole cell's, and is positive where its positive end is on top. Numbers differ from state to state. Positions are those of the reacting atom, its ligands and their bonded neighbours, or of the atoms around a vacancy, with the vacuum along +z.", "each": [{"state": "the starting surface", "formula": "Sn₄₈O₉₆", "bonded_neighbours_Å": {"Sn116": "O104 1.98, O127 2.05, O128 2.05, O134 2.05, O133 2.05"}, "bonds_that_tie_it_to_the_surface_Å": {"Sn116": [1.98, 2.05, 2.05, 2.05, 2.05]}, "bader_charges_e": {"Sn116": 2.53}, "gap_eV": {"r²SCAN+rVV10": 1.44, "HSE06-D3(BJ)": 2.43}, "band_edges_from_the_vacuum_eV": {"r²SCAN+rVV10": {"highest_filled": -7.84, "lowest_empty": -6.4}, "HSE06-D3(BJ)": {"highest_filled": -8.65, "lowest_empty": -6.22}}, "dipole_e_Å": -0.02, "positions_Å": "O104 12.41 4.58 15.33; Sn116 12.40 4.58 17.31; O127 10.38 4.69 17.60; O128 13.00 6.52 17.60; O133 11.81 2.64 17.60; O134 14.43 4.48 17.60"}, {"state": "the surface with 2 CH₃COO on its Sn atom and 2 H on its O atoms", "formula": "Sn₄₈C₄H₈O₁₀₀", "other_starts_relaxed_by_dft_lie_higher_by_eV": [0.96, 0.96, 1.12, 1.13], "bonded_neighbours_Å": {"Sn116": "O133 2.03, O128 2.03, O134 2.09, O127 2.09, O104 2.12, O157 2.44, O147 2.47", "H145": "O143 0.98", "H146": "O140 0.98"}, "bonds_that_tie_it_to_the_surface_Å": {"Sn116": [2.03, 2.03, 2.09, 2.09, 2.12]}, "ligands'_bonds_to_metal_atoms_Å": ["CH₃COO: O147–Sn116 2.47, O150–Sn117 2.08", "CH₃COO: O154–Sn115 2.08, O157–Sn116 2.44"], "rise_from_its_starting_place_Å": 0.21, "bader_charges_e": {"Sn116": 2.6, "O147": -1.27, "O150": -1.25, "O154": -1.25, "O157": -1.27, "sum over the ligands": -1.35}, "gap_eV": {"r²SCAN+rVV10": 1.51, "HSE06-D3(BJ)": 2.5}, "dipole_e_Å": 0.89}, {"state": "the surface with 3 CH₃COO on its Sn atom and 3 H on its O atoms", "formula": "Sn₄₈C₆H₁₂O₁₀₂", "other_starts_relaxed_by_dft_lie_higher_by_eV": [0.63, 0.72, 0.83, 0.83], "bonded_neighbours_Å": {"Sn116": "O133 2.12, O134 2.13, O127 2.14, O165 2.14, O151 2.15, O128 2.18, O158 2.38", "H145": "O104 0.98", "H146": "O140 0.97", "H147": "O144 1.00"}, "bonds_that_tie_it_to_the_surface_Å": {"Sn116": [2.12, 2.13, 2.14, 2.18]}, "ligands'_bonds_to_metal_atoms_Å": ["CH₃COO: O148–Sn115 2.12, O151–Sn116 2.15", "CH₃COO: O155–Sn121 2.19, O155–Sn122 2.22, O158–Sn116 2.38", "CH₃COO: O162–Sn117 2.11, O165–Sn116 2.14"], "rise_from_its_starting_place_Å": 1.19, "bader_charges_e": {"Sn116": 2.6, "O148": -1.27, "O151": -1.24, "O155": -1.29, "O158": -1.23, "O162": -1.26, "O165": -1.23, "sum over the ligands": -1.95}, "gap_eV": {"r²SCAN+rVV10": 1.55, "HSE06-D3(BJ)": 2.54}, "band_edges_from_the_vacuum_eV": {"r²SCAN+rVV10": {"highest_filled": -6.36, "lowest_empty": -4.81}, "HSE06-D3(BJ)": {"highest_filled": -7.17, "lowest_empty": -4.62}}, "dipole_e_Å": 1.05, "positions_Å": "O104 12.38 4.60 15.36; Sn115 9.86 2.78 17.40; Sn116 12.40 4.58 18.50; Sn117 15.00 6.34 17.45; Sn121 12.96 0.90 17.59; Sn122 15.73 2.79 17.54; O127 10.53 4.74 17.48; O128 12.94 6.46 17.53; O133 11.93 2.66 17.74; O134 14.39 4.38 17.76; O140 7.45 0.53 19.46; O144 13.02 9.26 18.90; H145 11.87 5.23 15.90; H146 8.02 1.23 19.80; H147 12.49 10.01 19.30; O148 9.59 2.72 19.50; C149 10.01 3.62 20.30; C150 9.22 3.81 21.56; O151 11.00 4.37 20.12; H152 8.81 2.87 21.91; H153 8.39 4.47 21.29; H154 9.83 4.29 22.33; O155 14.45 1.70 18.99; C156 14.18 2.32 20.14; C157 14.98 1.85 21.30; O158 13.37 3.23 20.21; H159 14.90 0.77 21.40; H160 16.03 2.08 21.07; H161 14.67 2.36 22.21; O162 15.06 6.63 19.54; C163 14.09 6.46 20.35; C164 14.21 7.17 21.66; O165 13.05 5.79 20.14; H166 13.51 6.76 22.38; H167 15.23 7.12 22.02; H168 13.97 8.22 21.48"}, {"state": "CH₃COOH", "formula": "C₂H₄O₂", "bonded_neighbours_Å": {"H1": "O2 0.97"}, "bader_charges_e": {"H1": 0.59, "O5": -1.23}}]}, "run_times": ["r²SCAN+rVV10 relaxation in our DFT code, with the learned potential PET-MAD choosing the steps, 11 runs (144 to 168 atoms): 77 to 649 s each on 16 vCPUs (AMD EPYC, AMD EPYC 9755, Intel Xeon).", "r²SCAN+rVV10 single point in our DFT code, with a search for lower electronic states, 11 runs (144 to 168 atoms): 75 to 438 s each on 16 vCPUs (AMD EPYC, AMD EPYC 9755, Intel Xeon).", "search for low forms with the learned potential PET-MAD and D3(BJ), 7 runs (147 to 168 atoms): 1,505 to 4,978 s each on 16 vCPUs (AMD EPYC, Intel Xeon).", "search for low forms with the learned potential PET-MAD and D3(BJ) (144 atoms): 1,638 s on 32 vCPUs (Intel Xeon).", "rev-vdW-DF2 single point in our DFT code, with a search for lower electronic states, 3 runs (144 to 168 atoms): 55 to 221 s each on 16 vCPUs (AMD EPYC, AMD EPYC 9755).", "RPBE single point in our DFT code, with a search for lower electronic states, 3 runs (144 to 168 atoms): 53 to 132 s each on 16 vCPUs (AMD EPYC, AMD EPYC 9755).", "HSE06-D3(BJ) single point in our DFT code, with a search for lower electronic states (144 atoms): 14 s on one H200.", "ωB97M-V single point in our DFT code, with a search for lower electronic states (144 atoms): 31 s on one H200.", "HSE06-D3(BJ) single point in our DFT code, with a search for lower electronic states, 2 runs (160 to 168 atoms): 20 s each on one H100.", "ωB97M-V single point in our DFT code, with a search for lower electronic states, 2 runs (160 to 168 atoms): 46 to 56 s each on one H100.", "search for a molecule's low forms with the learned potential OrbMol-v2 (8 atoms): 14 s on 8 vCPUs (Intel Xeon).", "r²SCAN+rVV10 relaxation of a molecule in our DFT code, with the learned potential OrbMol-v2 choosing the steps (8 atoms): 18 s on 16 vCPUs (AMD EPYC).", "r²SCAN+rVV10 single point of a molecule in our DFT code, with a search for lower electronic states (8 atoms): 40 s on 8 vCPUs (AMD EPYC).", "rev-vdW-DF2 single point of a molecule in our DFT code, with a search for lower electronic states (8 atoms): 25 s on 8 vCPUs (AMD EPYC).", "RPBE single point of a molecule in our DFT code, with a search for lower electronic states (8 atoms): 12 s on 8 vCPUs (AMD EPYC).", "HSE06-D3(BJ) single point of a molecule in our DFT code, with a search for lower electronic states (8 atoms): 28 s on 8 vCPUs (AMD EPYC).", "ωB97M-V single point of a molecule in our DFT code, with a search for lower electronic states (8 atoms): 117 s on 8 vCPUs (AMD EPYC)."]}